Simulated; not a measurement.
{"formula": "Na3AgO2", "space_group": "Ibam", "property": "point defect", "of": {"defect": "Na on Ag's site"}, "method": {"name": "r²SCAN supercell at one k-point, searched from several starting structures in PBEsol, corrected for its size, and set against HSE06's band edges", "program": "VASP 6.6.1, with our DFT code for the band edges and the permittivity, and pydefect 0.10.1 for the correction"}, "notes": ["Charges from +2 to −2 were calculated, in a supercell of 60 atoms whose images lie 10.2 Å apart. There, at one mean-value k-point, away from Γ, VASP relaxed 14 defect structures with PBEsol, and then, with r²SCAN, the best at each charge that the defect held. A relaxation stops, often at its first step in the second functional, once it is predicted to gain under 4 meV more in the first or 8 meV in the second, and that gain is counted. One that runs out of steps may have up to 50 meV left. The size correction (after Kumagai and Oba) uses a static permittivity of 6.8 to 7.1 by axis.", "O₂ is taken as no richer than at 1000 K and 1 bar, and all else is at 0 K.", "An electron that might trap itself beside it wasn't sought. Only the nearest neighbours are listed, so longer bonds may be left out.", "The remaining notes are on the crystal's structure and ground state.", "r²SCAN puts Cu's and Ag's filled d levels too high, so such a compound's gap is typically 0.8 to 1.5 eV too narrow, and can close."], "caution": "Some of these results are doubtful; see the notes after them.", "structure": {"cell": {"a": 5.432, "b": 10.843, "c": 5.882}, "sites": [["Na", "4a", 0, 0, 0.25], ["Na", "8g", 0, 0.2604, 0.25], ["Ag", "4d", 0.5, 0, 0], ["O", "8j", 0.2258, 0.1353, 0]], "relaxed_in": "r²SCAN", "starting_structure": "a measured one from the Crystallography Open Database"}, "values": {"host_band_gap_eV": 2.28, "stable_charges": [0], "transition_levels": [], "formation_energy_with_fermi_level_at_valence_band_top_eV": {"0": 0.31}, "formation_energy_with_fermi_level_in_mid_gap_eV": 0.31, "growth_for_these_energies": {"favours_the_defect": "most", "chemical_potentials_from_elements_at_0_K_eV": {"Na": -1.17, "Ag": 0.0}, "in_equilibrium_with": ["solid Na₂O from the Materials Project"]}, "opposite_growth": {"chemical_potentials_from_elements_at_0_K_eV": {"Na": -1.55, "Ag": 0.0}, "in_equilibrium_with": ["solid NaAgO from the Materials Project"], "adds_to_formation_energy_eV": 0.38}}, "ground_state": {"method": "r²SCAN", "program": "our DFT code", "energy_above_hull_meV_per_atom": 0, "magnetic_order": "none"}, "notes_on_the_results": {"notes": ["Aligned by the mean electrostatic potential, HSE06's valence-band top lies 0.53 eV below r²SCAN's, and its conduction-band bottom 0.20 eV above r²SCAN's, whose gap is 1.55 eV with the supercell's settings. Unless it is said below, a deep level stays put while those edges move, so its depth changes by that edge's shift.", "The defect is neutral at every Fermi level, with no level in the gap.", "At a charge of 0, it has 2 O at 2.18 Å, where Ag had 2 O at 2.09 Å.", "With the Fermi level at the valence-band top, the formation energy is 3.13 eV at a charge of +2. By these runs that charge is never stable, and in a larger cell the defect may not keep it.", "The remaining notes are on the crystal's structure and ground state.", "Learned potentials relaxed some other structures of this formula and put them higher, and DFT didn't calculate them, so one may still be lower."], "on_the_method": {"known_error": "This sort of defect wasn't checked systematically, but donors' levels deeper than 0.1 eV were 0.4 eV from measured ones on average, and anion vacancies' 0.6 eV; formation energies were 0.5 eV off for Schottky and Frenkel pairs, nearly all in halides, and a like calculation of neutral oxygen vacancies was 0.8 eV off."}}, "run_times": {"this_property": ["Our DFT code, r²SCAN single point (12 atoms, 72 k-points): 8 s on 4 vCPUs (AMD EPYC).", "Our DFT code, HSE06 single point with band energies (12 atoms, 75 k-points, bands at 1 k-point): 37 s on 16 vCPUs (AMD EPYC).", "Our DFT code, r²SCAN single point with band energies (12 atoms, 135 k-points, bands at 4 k-points): 12 s on 4 vCPUs (AMD EPYC).", "Our DFT code, r²SCAN DFPT Γ-point phonons, permittivity and Born charges with their ground state (12 atoms, 96 k-points, further k-points of its own for the field's response): 38 s on 16 vCPUs (AMD EPYC).", "pydefect, finite-size charge corrections, 13 runs: 2 s each on 4 vCPUs (Intel Xeon), summing to 26 s.", "Its runs, timed or not, include those on the perfect crystal, and any on an element, but not those behind its hull of competing phases."]}}